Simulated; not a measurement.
{"formula": "TiB2", "space_group": "P6/mmm", "property": "relaxed structure and ground state", "method": {"name": "r²SCAN+D3", "program": "dft", "in_general": "The crystal is relaxed with density functional theory in a plane-wave PAW code, using r²SCAN+D3, with spin. That is r²SCAN, a meta-GGA functional, with the D3(BJ) correction for dispersion forces. DFT starts from a learned potential's guess (PET-MAD or PET-OMat) where that lies near the starting structure, and from the starting structure too where the guess goes far. A few collinear magnetic orders are tried wherever a moment survives, and the relaxation keeps the starting symmetry unless such an order lowers it. All this is at 0 K, for perfectly ordered crystals, without zero-point energy, spin–orbit coupling or a Hubbard U. D3 adds an attraction between pairs of atoms, whose strength goes by their elements and their numbers of neighbours. It is used with Becke–Johnson damping and without its three-body term. D4 has one, but its pair terms differ too, since they depend on charges and have other fitted numbers. In the binding between layers, chains or molecules, that difference outweighed the triples in about half of 38 crystals that we compared. For some elements the pairs' strength can change abruptly with the number of neighbours, which put steps of up to 75 meV per atom in the energies of their measured crystals as we scaled the cells. Such steps turned up with Cr, Mn, Fe, Co, Ni, Ge, Mo, Tc, Ru, Pd, In, Sn, W, Re, Tl and Pb, though seldom with some of them."}, "structure": {"cell": {"a": 3.012, "c": 3.202}, "sites": [["Ti", "1a", 0, 0, 0], ["B", "2d", "1/3", "2/3", 0.5]], "relaxed_in": "r²SCAN+D3", "starting_structure": "a measured one from the Crystallography Open Database", "before_relaxation": {"space_group": "P6/mmm", "cell": {"a": 3.029, "c": 3.228}, "sites": [["Ti", "1a", 0, 0, 0], ["B", "2d", "1/3", "2/3", 0.5]]}}, "values": {"volume_Å3_per_atom": 8.39, "density_g_per_cm3": 4.59, "formation_energy_eV_per_atom": -1.152, "band_gap_eV": 0.0, "magnetic_order": "none"}, "measured": ["Measured at an unlisted temperature: a = 3.029 Å and c = 3.228 Å (Möhr et al., Zeitschrift für anorganische und allgemeine Chemie, 1996; COD 2002799). The relaxed volume is 1.9% smaller."], "notes_on_the_results": {"notes": ["Relaxed TiB₂: space group P6/mmm, 3 atoms in the primitive cell, 8.39 Å³ per atom, 4.59 g/cm³", "Neighbours: Ti has 12 B at 2.36 Å and 8 Ti (6 at 3.01 and 2 at 3.20 Å). B has 3 B at 1.74 Å and 6 Ti at 2.36 Å.", "Formation energy: −1.152 eV per atom, from ω-Ti (space group P6/mmm; r²SCAN+D3 puts this form 22 meV per atom lower than hcp Ti) and α-rhombohedral B (space group R-3m).", "Magnetism: no moments. No lower state came from starting with parallel spins.", "Band gap (r²SCAN+D3): none, so it is a metal. Its electrons could fill whole bands, but these overlap the next by at least 0.76 eV. The density of states at the Fermi level, averaged over about 0.1 eV, is 0.12 per eV per atom."]}, "run_times": {"this_calculation": ["r²SCAN+D3 single point, 4 runs (3 atoms): from 1 s (1,584 k-points, light settings) to 4 s (1,584 k-points, spin-polarised, light settings) on 4 vCPUs (AMD EPYC), summing to 10 s.", "r²SCAN+D3 relaxation, 2 runs (3 atoms): 6 s (12×12×12 k-mesh, 6 steps) and 15 s (10,164 k-points, 5 steps) on 4 vCPUs (AMD EPYC).", "r²SCAN+D3 single point with band energies (3 atoms, 2,028 k-points, bands at 580 k-points): 3 s on 4 vCPUs (AMD EPYC).", "s-dftd3, D3 dispersion energies at several volumes (3 atoms): 1 s on 4 vCPUs (Intel Xeon).", "Together these used 2.3 vCPU-minutes."]}}